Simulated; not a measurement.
{"formula": "ErMoO4Cl", "space_group": "C2/m", "property": "lattice thermal conductivity", "of": {"temperature_K": 600}, "method": {"name": "the phonons' Boltzmann equation with three-phonon, four-phonon and isotope scattering, and wave-like tunnelling between branches, on forces from r²SCAN", "program": "Our DFT code, phono3py 4.13 and FourPhonon 1.3, with our own scripts for the force constants", "known_error": "In our tests near 300 K, some in PBEsol, crystals that were too anharmonic for this method or had imaginary modes came out at 0.3 to 4 times the measured value."}, "notes": ["The crystal is taken as perfectly ordered, and any mixing of its elements on one kind of site, as in a solid solution, would usually lower the conductivity, and greatly if their masses differ widely.", "An element's sites are numbered in the order in which the structure lists them.", "Wavevectors q are in the reciprocal axes of the conventional cell.", "Our tests of these vibrations against measurement had no crystal with a partly filled 4f shell in the core.", "The remaining notes are on the crystal's structure and ground state.", "Er is calculated as trivalent, with its 4f electrons held in the core, so their moment and levels are left out. Its PAW file is pslibrary's, regenerated with an added f projector that was set by agreement with VASP.", "The gap in r²SCAN is usually too narrow, but the 4f levels that are left out, above all Pr's and Tb's, can really lie inside a wide gap, and make the real one narrower still."], "caution": "Some of these results are doubtful; see the notes after them.", "structure": {"cell": {"a": 10.157, "b": 7.162, "c": 6.785, "beta": 107.41}, "sites": [["Er", "4i", 0.2229, 0, 0.1105], ["Mo", "4i", 0.3626, 0, 0.7314], ["O", "4i", 0.2954, 0, 0.4636], ["O", "4i", 0.4569, 0, 0.1989], ["O", "8j", 0.2006, 0.309, 0.1534], ["Cl", "4i", 0.0093, 0, 0.7645]], "relaxed_in": "r²SCAN", "starting_structure": "a calculated one from the Materials Project"}, "values": {"conductivity_W_per_m_K": null}, "ground_state": {"method": "r²SCAN", "program": "our DFT code", "energy_above_hull_meV_per_atom": 0, "magnetic_order_without_4f_moments": "none"}, "notes_on_the_results": {"notes": ["The conductivity isn't settled, since at 600 K the calculated widths of its phonons are on average 11.2% of their frequencies, and we trust this perturbation theory only up to 8%. Without four-phonon scattering, whose calculated rates are unsure once they are so high, the mean width would be 7.0%. The fitted force constants give no imaginary phonon.", "The solution itself came to 1.13 W/(m K), as a mean over directions. That and the figures below may be far off, and count as no values. In our tests, crystals that were too anharmonic mostly came out at 0.4 to 0.9 times their measured conductivities, but CuI at 4 times. The force constants were fitted to the forces in 100 randomly displaced supercells, with Born charges found by perturbation theory in our DFT code with r²SCAN.", "By direction, the solution came to 1.08 W/(m K) along a, 0.98 along b and 1.27 along c, and its principal values are 0.98, 1.06 and 1.34. The lowest lies along b.", "The heat capacity is 2.27 MJ/(m³ K). In displacements as large as classical thermal motion's, the cubic forces are 20% of the harmonic ones. The strongest bonds set that figure, which says little of a loosely held atom. Over all the modes, most of which carry little heat, the phonons' widths are on average 11.2% of their frequencies, and would be 7.0% without four-phonon scattering. Four-phonon collisions make 31% of the scattering of those that carry the heat.", "Half of the heat is carried by phonons below 50 cm⁻¹, and nine tenths below 343, in a spectrum that reaches 1000 and whose widest gap runs from 429 to 772. Half is carried by free paths of over 3.2 nm, in modes that hold 1.4% of the heat capacity. Half is carried by phonons that are faster than 2.6 km/s, and half by those that live longer than 1.2 ps. These medians follow whichever modes still carry the heat, so more scattering can raise them.", "By frequency, in steps of 100 cm⁻¹ from zero, the shares of the heat are 72, 11, 5, 3, 0, 0, 0, 1 and 4%, with 3% above 900. By branch, counted from the lowest at each wavevector, the first 6 carry 18, 34, 13, 2, 3 and 1%, and the other 36 together 29%.", "These are the 8 modes with the largest shares of the heat on this mesh of 630 wavevectors, each with its number of equivalent wavevectors, its frequency, speed and lifetime, and their joint share: branch 2 at q = (1/5, 0, 0), ×2, 18 cm⁻¹, 2.6 km/s, 21 ps, 2.5%; branch 2 at q = (0, 1/7, 1/9), ×4, 28 cm⁻¹, 3.8 km/s, 5.5 ps, 2.2%; branch 2 at q = (0, 0, 1/9), ×2, 16 cm⁻¹, 2.9 km/s, 17 ps, 2.0%; branch 2 at q = (1/5, 1/7, −1/9), ×4, 33 cm⁻¹, 3.3 km/s, 6.3 ps, 1.9%; branch 3 at q = (0, 0, 1/9), ×2, 29 cm⁻¹, 4.9 km/s, 5.1 ps, 1.7%; branch 2 at q = (1/5, 1/7, 0), ×4, 33 cm⁻¹, 3.3 km/s, 5.2 ps, 1.6%; branch 2 at q = (0, 1/7, 0), ×2, 12 cm⁻¹, 1.7 km/s, 31 ps, 1.6%; branch 3 at q = (0, 1/7, 0), ×2, 37 cm⁻¹, 5.1 km/s, 3.2 ps, 1.5%. The modes nearest Γ also stand for the longer waves that the mesh misses, so their shares, and those of the lowest frequencies, depend on the mesh. The four-phonon rates are sampled at random, so the lifetime and share of a mode that is scattered mostly that way can be far off.", "It would be 35% higher without four-phonon scattering, the same with one isotope of each element, and 1% lower by relaxation times, which treat every collision as resisting the flow. Tunnelling between modes gives 44% of it, or 0.49 W/(m K), which is left out of the shares of the heat above. Our own correction for the longest sound waves, which phono3py's mesh samples poorly, gives 6% of the conductivity. In grains of 100 nm, whose walls scatter every phonon, it is 1.07 W/(m K), or 95% as much. That includes 0.49 W/(m K) of tunnelling, which was calculated again with the walls' scattering added to the modes' widths. Of the heat in those grains, tunnelling aside, half is carried below 54 cm⁻¹ and nine tenths below 363, and the lowest three branches carry 62%. With tunnelling, the conductivity within such a grain is 1.02 W/(m K) along a, 0.93 along b and 1.22 along c. Tunnelling isn't calculated again for the mean values without four-phonon scattering and with one isotope of each element, but is held at 0.49 W/(m K).", "By the fitted force constants, the lowest optical mode at Γ is 54 cm⁻¹, moving the atoms mostly along b, with 73% of its kinetic energy on Cl and 15% on Er; and the lowest mode of the waves that double the cell, at the zone-boundary point q = (1, 0, 0), is 34 cm⁻¹, moving the atoms mostly along b, with 43% of its kinetic energy on Er, 34% on Mo and 22% on O (11% on O1). Under 40 cm⁻¹ the fit can be off by tens of cm⁻¹, and can hide a weak instability. A mode can be low because its atoms are heavy, so these shares needn't show which atom is held most loosely.", "At 600 K its phonons are strongly damped. Heat then also shifts their frequencies, which is left out, and can change the value by a third or more. The 4f levels of Er, which scatter phonons and hold heat in a real crystal, are left out.", "A separate calculation of its harmonic spectrum, by frozen waves, found no imaginary mode at its own wavevectors."]}, "run_times": {"this_property": ["Drawing of randomly displaced supercells: 2 s on 4 vCPUs (AMD EPYC).", "Our DFT code, r²SCAN single point, 56 runs: from 9 s (70 atoms, 4 k-points) to 22 s (70 atoms, 9 k-points) on 16 vCPUs (AMD EPYC), summing to 11 min.", "Our DFT code, r²SCAN single point, 48 runs: from 15 s (56 atoms, 2 k-points) to 31 s (42 atoms, 2×2×2 k-mesh) on 4 vCPUs (AMD EPYC), summing to 17 min.", "Our DFT code, r²SCAN DFPT permittivity and Born charges with their ground state (14 atoms, 48 k-points): 57 s on 16 vCPUs (AMD EPYC).", "phono3py and FourPhonon, phonon Boltzmann transport with three-phonon scattering and randomly sampled four-phonon processes, after a fit of force constants to given forces (14 atoms, 630 three-phonon q-points): 7.4 min on 16 vCPUs (Intel Xeon).", "Together these used 6.3 vCPU-hours."]}}